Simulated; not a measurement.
{"formula": "La2GaP", "space_group": "Cmcm", "property": "relaxed structure and formation energy", "method": {"name": "r²SCAN+rVV10", "program": "dft", "known_error": "On compounds with a large volume per atom in our tests, it missed measured formation enthalpies by 0.06 eV per atom and volumes by 1.7% on average. Its competing phases and elements may have used any of our builds. Put on one zero, their energies agreed within 0.13 meV per atom in nine of ten, but about one magnetic run in fifty ended in another state."}, "notes": ["A learned potential took the relaxation's first steps, and DFT finished it. No distortion of lower symmetry was looked for, except any that an order of spins or orbitals brings, so the crystal may be unstable against one.", "The hull is built from a list of measured and predicted phases of these elements, in the same method. Most of those were relaxed by a learned potential and then loosely by DFT, which in a few left the potential's cell as it was.", "The states at the Fermi level are averaged over about 0.1 eV.", "A label such as La1 counts that element's sites, in the structure's order.", "Our list of phases has no other structure of this formula, so none was compared."], "values": {"formation_energy_eV_per_atom": -1.238, "energy_above_hull_meV_per_atom": 15, "cohesive_energy_eV_per_atom": 5.0, "band_gap_eV": 0.0, "states_at_fermi_level_per_eV_per_atom": 0.57, "unenhanced_sommerfeld_coefficient_mJ_per_K2_per_mol_of_atoms": 1.35, "density_g_per_cm3": 5.55, "volume_Å3_per_atom": 28.3, "magnetic_order": "none", "dimensions_of_bonding": 3, "is_polar": false, "nearest_neighbours_Å": {"Ga–Ga": 2.61, "La–P": 2.95}, "neighbours": {"La1": "1 P at 2.95 Å, 6 Ga (4 at 3.18 and 2 at 3.28 Å) and 2 La at 3.99 Å", "La2": "5 P (1 at 2.96 and 4 at 3.04 Å) [LaP₅ square pyramid]", "Ga": "2 Ga at 2.61 Å (108° apart) and 6 La (4 at 3.18 and 2 at 3.28 Å)", "P": "6 La (1 at 2.95, 1 at 2.96 and 4 at 3.04 Å) [PLa₆ octahedron]"}, "lowest_mixture_of_other_formulas": [{"formula": "LaGa", "space_group": "Cmcm", "share_of_atoms": 0.5, "formation_energy_eV_per_atom": -0.687, "structure_is_from": "the Materials Project"}, {"formula": "LaP", "space_group": "Fm-3m", "share_of_atoms": 0.5, "formation_energy_eV_per_atom": -1.819, "structure_is_from": "the Materials Project"}], "energy_above_that_mixture_meV_per_atom": 15}, "structure": {"cell": {"a": 4.361, "b": 24.527, "c": 4.233}, "sites": [["La", "4c", 0, 0.0689, 0.25], ["La", "4c", 0, 0.3095, 0.25], ["Ga", "4c", 0, 0.4687, 0.25], ["P", "4c", 0, 0.1891, 0.25]], "relaxed_in": "r²SCAN+rVV10", "before_relaxation": {"source": "a calculated one from the Alexandria database", "space_group": "Cmcm", "cell": {"a": 4.317, "b": 24.733, "c": 4.268}, "sites": [["La", "4c", 0, 0.0705, 0.25], ["La", "4c", 0, 0.3088, 0.25], ["Ga", "4c", 0, 0.4683, 0.25], ["P", "4c", 0, 0.1893, 0.25]]}}, "notes_on_the_results": {"notes": ["Through its 1 P, La1 shares corners with 5 La (La–P–La 91 to 180°). Through its 5 P, La2 shares edges with 8 La, and corners with 9 La (La–P–La 91 to 180°). That count leaves out Ga.", "The formation energy is relative to double hcp La, α-Ga and black P (measured enthalpies usually start from red P or else from white P, which lies higher).", "The relaxed crystal is itself among the listed phases, one from Alexandria.", "No lower state came from starting with parallel or opposed spins."]}, "run_times": {"relaxation_and_ground_state": ["The learned potential PET-MAD, first guess at the structure, which DFT may not use (8 atoms): 9 s on 4 vCPUs (Intel Xeon).", "r²SCAN+rVV10 single point, 10 runs (8 atoms): from 11 s (144 k-points, light settings) to 82 s (144 k-points, spin-polarised, light settings) on 4 vCPUs, summing to 4.2 min.", "r²SCAN+rVV10 single point, 2 runs (16 atoms, spin-polarised, light settings): 17 s (72 k-points) and 32 s (98 k-points) on 16 vCPUs (AMD EPYC).", "r²SCAN+rVV10 relaxation (8 atoms, 243 k-points, 6 steps): 40 s on 4 vCPUs (Intel Xeon Platinum 8488C).", "r²SCAN+rVV10 single point with band energies (8 atoms, 243 k-points, bands at 198 k-points): 3 s on one H100 GPU.", "Together these used 33 vCPU-minutes and 3 s of an H100."]}}